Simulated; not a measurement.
{"formula": "TeO2", "space_group": "Pbca", "property": "dielectric response", "method": {"name": "r²SCAN perturbation theory for the field, and r²SCAN+rVV10 finite displacements for the vibrations, at 0 K", "program": "dft", "known_error": "In our tests against measurements, in r²SCAN, electronic permittivities of main-group and closed-shell compounds were typically 4% too high (65 crystals), and static ones under 20 were 4% off (85, mostly measured at room temperature)."}, "notes": ["The indices and the reflectance, at normal incidence, hold well below the gap and above the vibrations, and the polarisability is by Clausius and Mossotti's relation. A single permittivity is a mean over directions, and the single index and the reflectance follow from the mean electronic permittivity. The principal indices are listed lowest first, and the birefringence is their spread.", "Tensors have x along a and y in the plane of a and b, and a Born tensor is that of the atom at its site's listed position, with a row for each direction of the field. An element's sites are numbered in the structure's order.", "The listed frequencies are harmonic, at Γ and transverse, with each degenerate set given once. Stability away from Γ wasn't calculated.", "The values leave out spin–orbit coupling.", "The remaining notes are on the crystal's structure and ground state.", "A real form can lie above another if it is made at high pressure or temperature. DFT can also misrank two forms, as r²SCAN puts rutile above anatase, and hcp Co above bcc.", "The gap in r²SCAN+rVV10 is typically 20 to 30% too narrow, by our tests."], "structure": {"cell": {"a": 5.358, "b": 5.611, "c": 12.159}, "sites": [["Te", "8c", 0.0205, 0.123, 0.1177], ["O", "8c", 0.139, 0.1697, 0.9715], ["O", "8c", 0.2137, 0.0808, 0.6666]], "relaxed_in": "r²SCAN+rVV10", "starting_structure": "a measured one from the Crystallography Open Database"}, "values": {"static_permittivity": 17.1, "electronic_permittivity": 4.84, "ionic_permittivity": 12.2, "refractive_index": 2.2, "principal_refractive_indices": [2.047, 2.181, 2.359], "birefringence": 0.312, "reflectance_below_the_gap": 0.141, "electronic_polarisability_Å3_per_formula_unit": 6.12, "static_permittivity_tensor": [[23.1, 0, 0], [0, 19.9, 0], [0, 0, 8.18]], "electronic_permittivity_tensor": [[4.76, 0, 0], [0, 5.56, 0], [0, 0, 4.19]], "born_charges_e": [{"site": "Te", "mean": 4.48, "tensor": [[4.25, 0.62, 1.67], [-0.45, 5.42, 0.36], [0.95, 0.3, 3.77]]}, {"site": "O1", "mean": -2.08, "tensor": [[-1.89, -1.13, -0.18], [-0.76, -2.03, -0.27], [0.33, -0.38, -2.31]]}, {"site": "O2", "mean": -2.4, "tensor": [[-2.36, 1.38, 0.09], [2.21, -3.39, 0.31], [0.32, 0.09, -1.46]]}], "infrared_active_frequencies_cm-1": [43, 55, 93, 147, 148, 172, 174, 179, 253, 272, 282, 284, 315, 322, 328, 409, 445, 446, 555, 558, 583, 684, 711, 755], "permittivity_that_each_adds": [0.0, 0.01, 3.62, 0.64, 0.07, 0.37, 0.01, 0.2, 0.0, 1.72, 0.18, 0.84, 0.56, 2.05, 0.26, 0.28, 0.13, 0.02, 0.05, 0.73, 0.0, 0.26, 0.2, 0.0], "other_optical_frequencies_cm-1": [29, 57, 66, 66, 72, 90, 105, 111, 167, 171, 181, 189, 194, 215, 217, 218, 218, 235, 237, 241, 243, 243, 276, 322, 329, 339, 357, 360, 366, 397, 404, 445, 446, 483, 484, 571, 576, 583, 632, 634, 656, 657, 708, 711, 713], "highest_polar_longitudinal_frequency_cm-1": 773}, "measured": ["Measured on TeO2 (alpha, tetragonal paratellurite, P41212): electronic permittivity 5.38 (single crystal, along c, 300 K, FT-IR reflectance).", "Measured on TeO2 (P43212): highest zone-centre phonon 786 cm⁻¹ (single crystal, 85 K, Raman scattering).", "Measured on TeO2 (P41212): highest zone-centre phonon 786 cm⁻¹ (at 85 K, by Raman scattering, on a single crystal).", "Measured on TeO2 (alpha-TeO2 tetragonal, P41212): highest zone-centre phonon 784 cm⁻¹ (single crystal, polarized Raman).", "Measured: refractive index 2.18 (tellurite, orthorhombic, at 671 nm).", "Measured: size of the birefringence 0.35 (tellurite, single crystal, at 671 nm).", "Measured on TeO2 (P41212): static permittivity 23.4 (single crystal, 298 K)."], "ground_state": {"method": "r²SCAN+rVV10", "program": "dft", "energy_above_hull_meV_per_atom": 7, "magnetic_order": "none"}, "notes_on_the_results": {"notes": ["Light that passes straight through the layers has indices of 2.181 and 2.359, which differ by 0.178.", "Of the 12.2 that the ions add to the mean permittivity, 3.62 comes from the vibration at 93 cm⁻¹ (kinetic energy 92% Te), 2.05 from that at 322 cm⁻¹ (65% O and 35% Te) and 1.72 from that at 272 cm⁻¹ (84% O and 16% Te). The polar vibrations' mean frequency, weighted by what each adds and taken over inverse squares, is 150 cm⁻¹.", "The lowest optical vibration's kinetic energy is 79% Te and 21% O, and the highest one's 88% O and 12% Te.", "The structure's symmetry forbids piezoelectricity.", "The remaining notes are on the crystal's structure and ground state.", "The crystal lies 7 meV per atom above another structure of this formula, a measured one (COD 1530871) in space group P4_32_12, whose strongest bonds, judged by their lengths, form a three-dimensional network."]}, "run_times": {"this_property": ["r²SCAN+rVV10 finite-difference Γ-point phonons with their ground state (24 atoms, 48 k-points): 4.8 min on 16 vCPUs (AMD EPYC).", "r²SCAN DFPT permittivity and Born charges with their ground state (24 atoms, 48 k-points, 256-point k-mesh for the field's response in a reduced basis): 2.6 min on 16 vCPUs (AMD EPYC).", "Together these used 2.0 vCPU-hours."]}}